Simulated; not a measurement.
{"material": "amorphous Sn₅₃In₃₅Zn₁₂ oxide", "nominal_atomic_percent": {"In": 12.94, "O": 63.03, "Sn": 19.59, "Zn": 4.44}, "how_its_cells_were_made": "The learned potential PET-MAD-S 1.6 cooled 6 melts of about 100 atoms (starting temperature 3400 to 4000 K) at 76 to 230 K/ps, with its pressure corrected to DFT's, to 45% of their starting temperature, and then to 300 K in a few ps. VASP, in r²SCAN+rVV10 without spin, then relaxed each glass's atoms and volume at 0 K. Springs kept the hot anions from pairing. So fast a quench leaves more disorder than a real glass has, and the composition may really crystallise or unmix.", "cell": "Number 2 of 6. One cell's values scatter about the glass's.", "atoms_in_the_cell": {"In": 14, "O": 65, "Sn": 20, "Zn": 4}, "structure": {"method": "A learned potential's quench, last relaxed in r²SCAN+rVV10 by our DFT code.", "cubic_cell_side_angstrom": 11.011, "positions_angstrom": {"In": [[0.06, 7.49, 0.3], [0.31, 10.13, 9.07], [2.08, 0.19, 6.09], [8.2, 5.61, 9.34], [8.44, 6.52, 5.58], [1.92, 9.01, 3.08], [7.2, 10.91, 3.55], [2.83, 2.89, 4.24], [0.53, 3.26, 9.48], [5.98, 3.0, 8.86], [10.91, 1.0, 3.72], [7.03, 6.44, 1.9], [5.67, 4.9, 6.2], [0.48, 4.09, 1.82]], "O": [[6.29, 9.04, 3.82], [10.37, 3.11, 7.64], [9.46, 10.49, 4.45], [6.53, 8.24, 0.98], [6.33, 6.79, 5.89], [5.16, 6.28, 2.86], [1.47, 2.25, 2.69], [0.16, 11.0, 7.07], [6.35, 4.95, 8.34], [10.24, 6.33, 9.87], [3.8, 1.54, 0.68], [10.01, 9.38, 10.62], [6.06, 9.17, 8.07], [6.13, 10.82, 5.91], [1.13, 1.97, 5.28], [0.08, 8.34, 2.19], [8.53, 9.97, 2.1], [10.6, 5.5, 6.11], [1.94, 0.1, 10.18], [8.51, 6.94, 3.35], [1.55, 7.21, 6.79], [6.58, 7.0, 9.64], [3.96, 7.88, 9.41], [8.16, 8.65, 5.83], [3.63, 1.13, 5.07], [2.43, 7.07, 3.75], [2.08, 4.4, 5.79], [9.63, 2.37, 4.95], [10.6, 7.93, 4.93], [10.82, 0.64, 1.55], [2.1, 2.3, 8.22], [2.68, 10.07, 7.83], [7.21, 1.97, 7.45], [10.18, 1.04, 9.77], [8.0, 5.38, 0.38], [4.7, 3.16, 7.08], [8.92, 6.34, 7.62], [4.38, 5.58, 0.31], [7.09, 4.14, 2.4], [4.76, 3.71, 4.66], [4.04, 8.62, 5.82], [7.9, 1.46, 0.92], [2.39, 10.34, 1.59], [1.21, 10.39, 4.36], [8.17, 3.21, 9.57], [10.52, 8.55, 7.87], [3.52, 8.19, 1.54], [1.45, 5.94, 1.2], [5.19, 1.0, 9.05], [8.64, 10.86, 7.67], [3.94, 5.99, 7.52], [1.81, 3.06, 0.16], [6.9, 1.81, 4.18], [7.68, 4.55, 5.36], [1.26, 5.0, 8.51], [4.76, 10.05, 10.71], [5.84, 2.92, 0.04], [1.45, 8.39, 10.01], [3.44, 4.13, 2.29], [7.27, 10.67, 10.21], [10.33, 3.75, 0.08], [9.51, 3.26, 2.43], [3.95, 4.07, 9.4], [5.69, 0.0, 2.09], [0.49, 4.7, 3.85]], "Sn": [[1.76, 1.12, 0.99], [9.5, 8.68, 3.34], [0.05, 3.55, 5.75], [4.86, 6.0, 9.37], [3.84, 3.54, 0.35], [9.05, 1.79, 8.27], [6.03, 8.74, 5.77], [6.29, 8.86, 10.11], [10.92, 6.55, 7.98], [3.32, 6.23, 2.0], [8.16, 3.29, 3.92], [5.77, 0.85, 0.32], [8.39, 3.42, 0.68], [1.02, 6.36, 4.95], [3.22, 8.1, 7.5], [9.21, 10.98, 0.44], [6.61, 0.04, 7.83], [9.8, 9.67, 6.36], [2.91, 4.07, 7.61], [2.95, 9.3, 10.89]], "Zn": [[5.26, 9.08, 2.19], [5.33, 4.32, 3.02], [3.23, 0.82, 8.84], [5.37, 1.81, 5.46]]}}, "density": {"method": "The volume that VASP's r²SCAN+rVV10 gave after the learned potential's quench.", "known_error": "It was 4% from the measured density (root mean square) in 45 oxide glasses and dense films.", "g_per_cm3": 6.57}, "thermal_conductivity": {"method": "Calculated by the harmonic theory of Allen and Feldman, in r²SCAN+rVV10 without spin, by our plane-wave PAW DFT code. That relaxed the cell's atoms again at its volume, to 0.003 eV/Å, and found its force constants by perturbation theory, at 500 eV and Γ. They were interpolated to 4×4×4 wavevectors, with the long-ranged forces of the Born charges. A mode's diffusivity sums its couplings to the others by the heat flux, and we gave that sum's delta function a Gaussian's standard deviation of 0.99 meV, which is four spacings of the lower half of the modes. The modes have Bose–Einstein statistics, and the structure is frozen at every temperature. Anharmonicity, the long free paths of sound waves, any electrons' heat and a film's interfaces are left out.", "known_error": "It usually reads low, and it failed its check on films. For about 55 bulk oxide glasses at room temperature, it gave a median 0.8 of the measured value, and 0.65 to 1.1 for eight in ten. About a quarter of those were measured as diffusivities, which we multiplied by our own heat capacities. For 19 oxide and nitride films the median was 0.8 too, but that range was 0.5 to 1.6, and it predicted the changes between one laboratory's films no better than assuming none. In–Zn and In–Ga–Zn oxides read 0.45 to 0.75, and no oxide of Hf or Zr could be checked. Other temperatures are nearly unchecked, and the cold values can be much lower still, as Si₃N₄'s was at 100 K.", "at_300_k_w_per_m_k": 0.796, "along_x_y_and_z_at_300_k_w_per_m_k": [0.759, 0.836, 0.792], "by_temperature_w_per_m_k": {"100 K": 0.44, "150 K": 0.581, "200 K": 0.679, "250 K": 0.748, "300 K": 0.796, "400 K": 0.854, "500 K": 0.886, "600 K": 0.905}}, "dielectric_response": {"method": "Perturbation theory in r²SCAN+rVV10 by our DFT code, on a shifted 2×2×2 mesh, with the ions' part from the harmonic modes at Γ. One soft mode can dominate that part in a cell.", "known_error": "These weren't themselves checked against measurements. In 356 oxide cells both constants were a median 2% above those of a method in VASP, whose static constant erred by about 25% against measured oxides. That one was 1.6 to 1.8 times too high for five of nine films with much La or Zr, and only 0.4 to 0.6 of the four highest measured constants, those of Nb₂O₅, SrTa₂O₆, LaLuO₃ and a bismuth borate.", "electronic_dielectric_constant": 4.38, "static_dielectric_constant": 14.1, "mean_born_charges_e": {"In": 3.34, "O": -2.1, "Sn": 4.04, "Zn": 2.2}}, "notes_on_the_results": {"remarks": ["1 of the 6 melts showed Bragg peaks at first, and ended amorphous only when cooled again, faster."]}, "run_times": ["r²SCAN+rVV10 relaxation, perturbation theory with a field and Allen–Feldman sums in our DFT code (103 atoms): 721 s on 16 vCPUs (AMD EPYC)."]}